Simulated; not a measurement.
{"formula": "MnIn2HfO6", "space_group": "R3", "property": "refractive index and optical absorption", "method": {"name": "r²SCAN+U by independent particles, moved to HSE06's gap, without excitons, local fields, phonons or spin–orbit coupling", "program": "dft", "known_error": "We have no test on magnets, and in our tests on 54 other crystals with direct gaps over 1.2 eV, it missed the refractive index measured below the gap by 3% on average."}, "notes": ["In a magnet one shift for all transitions is crude, and those within an ion's own shell, which colour many such crystals, are missing.", "The onsets share the error of HSE06's gap. In our tests on eight chalcogenides of divalent manganese, HSE06 missed the measured gap by 0.3 eV on average, and was about 1 eV too narrow in the one oxide.", "The remaining notes are on the crystal's structure and ground state.", "In our tests on oxides of divalent Mn or Ni, the gap in r²SCAN with a U was mostly too narrow, by up to 1.8 eV.", "r²SCAN+U can choose the wrong magnetic order, or give one to a crystal that really has none."], "structure": {"cell": {"a": 5.455, "c": 14.554}, "sites": [["Mn", "3a", 0, 0, 0], ["In", "3a", 0, 0, 0.2176], ["In", "3a", 0, 0, 0.718], ["Hf", "3a", 0, 0, 0.5068], ["O", "9b", 0.0003, 0.71, 0.6082], ["O", "9b", 0.0183, 0.3653, 0.7789]], "relaxed_in": "r²SCAN+U (U = 1.7 eV on Mn)", "starting_structure": "a calculated one from the Alexandria database"}, "values": {"refractive_index_at_long_wavelengths": 2.01, "electronic_permittivity": 4.06, "refractive_index_at_589_nm": 2.07, "refractive_index_at_589_nm_by_polarisation": {"across c": 2.09, "along c": 2.02}, "birefringence_at_long_wavelengths": 0.056, "birefringence_at_589_nm": 0.066, "abbe_number": null, "onset_of_direct_absorption_at_1_per_μm_eV": 3.03, "onset_above_band_gap_eV": 0.41, "onset_of_direct_absorption_at_10_per_μm_eV": 4.95, "direct_absorption_at_589_nm_per_μm": 0, "efficiency_of_an_ideal_solar_cell_0.5_μm_thick_by_direct_absorption_percent": 5.4}, "ground_state": {"method": "r²SCAN+U", "program": "dft", "energy_above_hull_meV_per_atom": 57, "magnetic_order": "antiferromagnetic"}, "notes_on_the_results": {"notes": ["Every transition is moved up by 0.88 eV, which makes the least direct gap 2.64 eV, as in HSE06. That is also its band gap, to within 0.02 eV.", "The transition across r²SCAN+U's least direct gap is weak: its Kane energy 2|p|²/m is 0.37 eV, as a mean over polarisations (0.56 across c and 0.00 along c). That is summed over the 2 transitions within about 0.03 eV of the lowest. The first transition at that point whose mean Kane energy is 1 eV or more lies 1.36 eV higher.", "Direct absorption that is under 1 per μm, but can still matter in a thick piece, begins at the least direct gap of 2.64 eV.", "Some polarisation reaches 1 per μm at 2.82 eV, and at 3.84 eV all of them do, a spread of 1.02 eV. By axis, it is first reached at 2.82 eV across c and 3.84 eV along c. In between, the strongest absorption falls back to 1.8 per μm, at 3.62 eV.", "Up to 10 eV, the mean ε₂, smoothed by 0.1 eV, has peaks of 4.1 at 7.3 eV and 4.8 at 8.1 eV.", "The mean index rises by 0.0474 from 656 to 486 nm, for an Abbe number of 22.5, which doesn't count, since the crystal absorbs at or near those wavelengths.", "Sunlight (AM1.5G) offers 4.8 mA/cm² above the band gap of 2.63 eV, of which a film 500 nm thick on a mirror, with no reflection at its front, absorbs 2.5. With only the radiative loss of a perfect absorber with that gap, a film's efficiency would be 5.4%."]}, "run_times": {"this_property": ["HSE06 single point with band energies (20 atoms, 32 k-points, bands at 1 k-point, spin-polarised): 65 s on 16 vCPUs (AMD EPYC).", "r²SCAN+U single point with independent-particle optics (20 atoms, 196 k-points, 179 bands, k·p interpolation between the k-points, spin-polarised): 77 s on 16 vCPUs (AMD EPYC).", "r²SCAN+U single point with independent-particle optics (20 atoms, 196 k-points, 1 k-point for the optics, 48 empty bands, spin-polarised): 53 s on 16 vCPUs (AMD EPYC).", "Together these used 52 vCPU-minutes."]}}